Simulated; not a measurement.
{"formula": "CaHCl2", "space_group": "C2/m", "property": "electric field gradients and quadrupole couplings", "method": {"name": "r²SCAN+rVV10", "program": "dft", "known_error": "In our tests on 74 crystals, 83 quadrupole couplings of various elements lay typically 10% from the measured ones, and within 25% four times in five, though small ones can be far off."}, "notes": ["The gradients are for atoms at rest. Vzz is the tensor's principal value of largest size. A coupling is the size of eQVzz/h, for the isotope's tabulated quadrupole moment Q (Stone, IAEA, INDC(NDS)-0833, 2021). A site's number counts its element's sites in the structure's order.", "Our tests had no ²H.", "The remaining notes are on the crystal's structure and ground state.", "The gap of a halide in r²SCAN+rVV10 is typically 25 to 35% too narrow, by our tests."], "caution": "The crystal's structure or ground state is in some doubt; see the notes after the results.", "values": {"sites": {"Ca": {"Vzz_1e21_V_per_m2": 1.72, "asymmetry": 0.06, "isotope": "43Ca", "quadrupole_coupling_size_MHz": 1.7, "highest_NQR_line_MHz": 0.363}, "H": {"Vzz_1e21_V_per_m2": 3.07, "asymmetry": 0.07, "isotope": "2H", "quadrupole_coupling_size_MHz": 0.212, "highest_NQR_line_MHz": 0.163}, "Cl1": {"Vzz_1e21_V_per_m2": -1.89, "asymmetry": 0.14, "Vzz_axis": "at 60° to the line to its nearest atom, an H", "isotope": "35Cl", "quadrupole_coupling_size_MHz": 3.73, "highest_NQR_line_MHz": 1.87}, "Cl2": {"Vzz_1e21_V_per_m2": -2.06, "asymmetry": 0.15, "Vzz_axis": "at 57° to its shortest bond (to Ca)", "isotope": "35Cl", "quadrupole_coupling_size_MHz": 4.07, "highest_NQR_line_MHz": 2.04}}}, "structure": {"cell": {"a": 13.998, "b": 4.122, "c": 7.158, "beta": 117.95}, "sites": [["Ca", "4i", 0.2339, 0, 0.2367], ["H", "4i", 0.0018, 0, 0.9496], ["Cl", "4i", 0.1461, 0, 0.8019], ["Cl", "4i", 0.3655, 0, 0.6671]], "relaxed_in": "r²SCAN+rVV10", "starting_structure": "a calculated one from the Open Quantum Materials Database"}, "ground_state": {"method": "r²SCAN+rVV10", "program": "dft", "energy_above_hull_meV_per_atom": 38, "magnetic_order": "none"}, "notes_on_the_results": {"notes": ["By Löwdin's projections, Cl1's p orbital along the axis of Vzz holds 1.87 electrons, and the two across it 1.84 each on average; Cl2's p orbital along the axis of Vzz holds 1.87 electrons, and the two across it 1.84 each on average. These counts move charge from anions to cations, so they compare only between sites with like neighbours, and to about 0.03 electron. In our tests an imbalance of under 0.2 electron followed the gradient poorly.", "The remaining notes are on the crystal's structure and ground state.", "The crystal's relaxation began in space group P-1 with 8 atoms in the primitive cell, and ended within 0.03 Å of the higher symmetry of space group C2/m.", "The crystal's strongest bonds, judged by their lengths, formed layers before its relaxation, and now form a three-dimensional network."]}, "run_times": {"this_property": ["r²SCAN+rVV10 single point with electric field gradients (8 atoms, 225 k-points): 13 s on 4 vCPUs (Intel Xeon).", "r²SCAN+rVV10 single point (8 atoms, 225 k-points): 18 s on 4 vCPUs (Intel Xeon).", "Together these used 2.1 vCPU-minutes."]}}